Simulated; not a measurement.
{"formula": "Ag2CoScF7", "space_group": "Imma", "property": "vacancy", "of": {"defect": "F vacancy", "charge": 0}, "method": {"name": "r²SCAN+U (U = 2.3 eV on Co) supercell, relaxed in a fixed cell", "program": "dft", "known_error": ""}, "notes": ["Only the neutral defect was calculated, though in a crystal with a gap a charged one may cost less.", "An element's sites are numbered in the order in which the structure lists them.", "The remaining notes are on the crystal's structure and ground state.", "In our tests on five chlorides and bromides, the gap in r²SCAN with a U was up to 1.5 eV too narrow. We have tested no fluoride, whose gap may be several eV too narrow.", "r²SCAN+U can choose the wrong magnetic order, or give one to a crystal that really has none."], "values": {"formation_energy_with_its_atom_put_in_its_element_eV": null, "element_as": null, "change_of_net_moment_muB": null}, "structure": {"cell": {"a": 7.486, "b": 10.544, "c": 7.804}, "sites": [["Ag", "4a", 0, 0, 0], ["Ag", "4c", 0.25, 0.25, 0.25], ["Co", "4d", 0.25, 0.25, 0.75], ["Sc", "4b", 0, 0, 0.5], ["F", "4e", 0, 0.25, 0.8369], ["F", "8h", 0, 0.0941, 0.271], ["F", "16j", 0.1982, 0.1186, 0.5646]], "relaxed_in": "r²SCAN+U (U = 2.3 eV on Co)", "starting_structure": "a calculated one from the Materials Cloud three-dimensional crystals database, as copied in the data set Massive Atomic Diversity"}, "ground_state": {"method": "r²SCAN+U", "program": "dft", "energy_above_hull_meV_per_atom": 19, "magnetic_order": "antiferromagnetic"}, "notes_on_the_results": {"notes": ["Its energy isn't settled. Of the 49 atoms over 5.1 Å away, it moves 2 by more than the 0.5 Å that is allowed. The largest such move is F's 0.64 Å, so the supercell may be too small for it, or the crystal unstable. The crystal itself has a lower form, into which the defect lets it relax. With the atom put back, the supercell of 88 atoms relaxes to 3 meV per atom under the crystal, or 0.23 eV in all. There F has moved furthest, by 0.34 Å, and to within 0.1 Å the space group is Pnma. In a supercell of 88 atoms that repeats every 10.8 Å, the calculation gave 4.43 eV for the vacancy on F2, against F₂'s fitted energy. The vacancy is set against the supercell relaxed without it, which lies 0.23 eV under the undistorted crystal. The cell's net moment changed by 1.00 μB. A lone vacancy's energy in this crystal may be very different, so nothing here counts as a value. A learned potential (PET-OMat) gave DFT its first guess."]}, "run_times": {"this_property": ["The learned potential PET-OMat, relaxations of a supercell with a vacancy (87 atoms, 3 defect positions): 2.6 min on 16 vCPUs (AMD EPYC).", "r²SCAN+U relaxation in a fixed cell, 8 runs (9 k-points, spin-polarised): from 6.2 min (87 atoms, 11 steps) to 27 min (87 atoms, 22 steps) on 16 vCPUs (AMD EPYC), summing to 1.7 h.", "r²SCAN+U single point, 2 runs (22 atoms, spin-polarised): 42 s (4×4×4 k-mesh) and 47 s (36 k-points) on 4 vCPUs (Intel Xeon).", "r²SCAN+U single point, 2 runs (16 k-points, spin-polarised): 2.9 min (87 atoms) and 4.0 min (88 atoms) on 16 vCPUs (AMD EPYC).", "Together these used 29 vCPU-hours.", "Its runs, timed or not, include those on the perfect crystal, but not any shared ones behind its element's energy."]}}